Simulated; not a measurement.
{"formula": "Ti3Mn2Rh", "space_group": "P4/mmm", "property": "electric field gradients and quadrupole couplings", "method": {"name": "r²SCAN", "program": "dft", "known_error": "In our tests on 74 crystals, none a known magnet or with a U, 83 quadrupole couplings lay typically 10% from the measured ones, but small ones can be far off, and in four salts with nearly degenerate d orbitals Fe's Mössbauer splittings were mostly 1.6 to 3 times too large."}, "notes": ["The gradients are for atoms at rest. Vzz is the tensor's principal value of largest size. A coupling is the size of eQVzz/h, for the isotope's tabulated quadrupole moment Q (Stone, IAEA, INDC(NDS)-0833, 2021). A site's number counts its element's sites in the structure's order.", "The gradients are those of the magnetic state, whose order, uneven filling of the orbitals or slight distortion can give a site a gradient or an asymmetry that the structure's symmetry forbids. Where it makes a site's atoms differ, the largest is given. An NQR line leaves out the hyperfine field of that order, which would split it.", "The remaining notes are on the crystal's structure and ground state.", "r²SCAN can give a metal moments that are too large, or that the real one lacks, and can choose the wrong order."], "caution": "Some of these results are doubtful; see the notes after them.", "values": {"sites": {"Ti1": {"Vzz_1e21_V_per_m2": -0.63, "asymmetry": 0.0, "isotope": "49Ti", "quadrupole_coupling_size_MHz": 3.76, "highest_NQR_line_MHz": 0.805}, "Ti2": {"Vzz_1e21_V_per_m2": 0.2, "asymmetry": 0.0, "isotope": "49Ti", "quadrupole_coupling_size_MHz": 1.21, "highest_NQR_line_MHz": 0.259}, "Mn": {"Vzz_1e21_V_per_m2": 1.72, "asymmetry": 0.0, "Vzz_axis": "along c", "isotope": "55Mn", "quadrupole_coupling_size_MHz": 13.7, "highest_NQR_line_MHz": 4.12}, "Rh": {"Vzz_1e21_V_per_m2": -2.62, "asymmetry": 0.0}}}, "structure": {"cell": {"a": 3.006, "c": 9.074}, "sites": [["Ti", "1a", 0, 0, 0], ["Ti", "2g", 0, 0, 0.3214], ["Mn", "2h", 0.5, 0.5, 0.166], ["Rh", "1d", 0.5, 0.5, 0.5]], "relaxed_in": "r²SCAN", "starting_structure": "a calculated one from the Open Quantum Materials Database"}, "ground_state": {"method": "r²SCAN", "program": "dft", "energy_above_hull_meV_per_atom": 11, "magnetic_order": "ferrimagnetic"}, "notes_on_the_results": {"notes": ["By Löwdin's projections, Mn's d orbitals hold 6.01 electrons, and dxy + dx²−y² − (dxz + dyz)/2 − dz² is 0.00, with z along the axis of Vzz. These counts move charge from anions to cations, so they compare only between sites with like neighbours, and to about 0.03 electron. A positive imbalance makes Vzz more positive, but uneven p orbitals, which aren't counted, often outweigh it.", "At Ti1, Ti2 and Rh, a coarser mesh of k-points may change the gradient by up to a quarter, or by 0.04 × 10²¹ V/m² where it is small."]}, "run_times": {"this_property": ["r²SCAN single point with electric field gradients, 2 runs (6 atoms, spin-polarised): 42 s (2,250 k-points) and 60 s (4,704 k-points) on 16 vCPUs (AMD EPYC).", "r²SCAN single point (6 atoms, 1,024 k-points, spin-polarised): 78 s on 4 vCPUs (AMD EPYC).", "Together these used 32 vCPU-minutes."]}}